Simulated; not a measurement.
{"formula": "Cs2AgSbCl6", "space_group": "Fm-3m", "property": "lattice thermal conductivity", "of": {"temperature_K": 600}, "method": {"name": "the phonons' Boltzmann equation with three-phonon, four-phonon and isotope scattering, and wave-like tunnelling between branches, on forces from r²SCAN+rVV10", "program": "The DFT code, phono3py 4.13 and FourPhonon 1.3, with our own scripts for the force constants", "known_error": "In our tests near 300 K, some in PBEsol, crystals that were too anharmonic for this method or had imaginary modes came out at 0.3 to 4 times the measured value."}, "notes": ["Wavevectors q are in the reciprocal axes of the conventional cell.", "The values leave out spin–orbit coupling.", "The remaining notes are on the crystal's structure and ground state.", "r²SCAN+rVV10 puts Cu's and Ag's filled d levels too high, so such a compound's gap is typically 1 to 2 eV too narrow, and can close."], "caution": "Some of these results are doubtful; see the notes after them.", "values": {"conductivity_W_per_m_K": null}, "structure": {"cell": {"a": 10.616}, "sites": [["Cs", "8c", 0.25, 0.25, 0.25], ["Ag", "4a", 0, 0, 0], ["Sb", "4b", 0.5, 0.5, 0.5], ["Cl", "24e", 0.2512, 0, 0]], "relaxed_in": "r²SCAN+rVV10", "starting_structure": "a measured one from the Crystallography Open Database"}, "ground_state": {"method": "r²SCAN+rVV10", "program": "dft", "energy_above_hull_meV_per_atom": 0, "magnetic_order": "none"}, "notes_on_the_results": {"notes": ["The conductivity isn't settled, since in displacements as large as thermal motion's at 600 K the cubic forces are 40.6% of the harmonic ones, and we trust force constants of the lattice at rest only up to 30%. The fitted force constants give no imaginary phonon.", "Its phonons' widths are on average 48.2% of their frequencies, counting none as over 100%, where we trust this perturbation theory only up to 8%. Without four-phonon scattering, whose calculated rates are unsure once they are so high, the mean width would be 24.3%. The solution itself came to 0.36 W/(m K), as a mean over directions. That and the figures below may be far off, and count as no values. In our tests, crystals that were too anharmonic mostly came out at 0.4 to 0.9 times their measured conductivities, but CuI at 4 times. The force constants were fitted to the forces in 52 randomly displaced supercells, with Born charges found by perturbation theory with r²SCAN.", "The heat capacity is 1.37 MJ/(m³ K). In displacements as large as classical thermal motion's, the cubic forces are 41% of the harmonic ones. The strongest bonds set that figure, which says little of a loosely held atom. Over all the modes, most of which carry little heat, the phonons' widths are on average 48.2% of their frequencies, and would be 24.3% without four-phonon scattering. Four-phonon collisions make 37% of the scattering of those that carry the heat.", "Half of the heat is carried by phonons below 62 cm⁻¹, and nine tenths below 207, in a spectrum that reaches 278 and whose widest gap runs from 129 to 151. Half is carried by free paths of over 0.39 nm, in modes that hold 5.4% of the heat capacity. Half is carried by phonons that are faster than 1.8 km/s, and half by those that live longer than 0.16 ps. These medians follow whichever modes still carry the heat, so more scattering can raise them.", "By frequency, in steps of 25 cm⁻¹ from zero, the shares of the heat are 30, 12, 12, 7, 10, 1, 11, 7 and 6%, with 4% above 225. By branch, counted from the lowest at each wavevector, the first 6 carry 13, 13, 14, 1, 1 and 1%, and the other 24 together 59%.", "These are the 8 modes with the largest shares of the heat on this mesh of 729 wavevectors, each with its number of equivalent wavevectors, its frequency, speed and lifetime, and their joint share: branch 3 at q = (1/9, 1/9, 1/9), ×8, 20 cm⁻¹, 3.2 km/s, 3.6 ps, 7.9%; branch 3 at q = (2/9, 0, 0), ×6, 24 cm⁻¹, 3.1 km/s, 2.2 ps, 3.2%; branch 1 at q = (1/9, 1/9, 1/9), ×8, 12 cm⁻¹, 1.8 km/s, 3.6 ps, 2.6%; branch 2 at q = (1/9, 1/9, 1/9), ×8, 12 cm⁻¹, 1.8 km/s, 3.6 ps, 2.6%; branch 2 at q = (1/3, 1/9, 1/9), ×24, 20 cm⁻¹, 1.7 km/s, 1.8 ps, 2.4%; branch 1 at q = (1/3, 1/9, 1/9), ×24, 19 cm⁻¹, 1.5 km/s, 1.9 ps, 2.1%; branch 3 at q = (2/9, 2/9, 0), ×12, 32 cm⁻¹, 2.6 km/s, 0.95 ps, 1.7%; branch 26 at q = (2/3, 4/9, 2/9), ×48, 173 cm⁻¹, 3.8 km/s, 0.12 ps, 1.4%. The modes nearest Γ also stand for the longer waves that the mesh misses, so their shares, and those of the lowest frequencies, depend on the mesh. The four-phonon rates are sampled at random, so the lifetime and share of a mode that is scattered mostly that way can be far off.", "It would be 28% higher without four-phonon scattering, the same with one isotope of each element, and the same by relaxation times. Tunnelling between modes gives 65% of it, or 0.24 W/(m K), which is left out of the shares of the heat above. Our own correction for the longest sound waves, which phono3py's mesh samples poorly, gives 3% of the conductivity. In grains of 100 nm, whose walls scatter every phonon, it is 0.36 W/(m K), or 100% as much. Of the heat in those grains, tunnelling aside, half is carried below 64 cm⁻¹ and nine tenths below 212, and the lowest three branches carry 38%. Tunnelling isn't calculated again for the mean values without four-phonon scattering, with one isotope of each element and in grains, but is held at 0.24 W/(m K).", "By the fitted force constants, the lowest optical mode at Γ is 31 cm⁻¹, with 100% of its kinetic energy on Cl; and the lowest mode of the waves that double the cell, at X, is 35 cm⁻¹, moving the atoms mostly across the wavevector, with 100% of its kinetic energy on Cl. Under 40 cm⁻¹ the fit can be off by tens of cm⁻¹, and can hide a weak instability.", "At 600 K its phonons are strongly damped. Heat then also shifts their frequencies, which is left out, and can change the value by a third or more.", "A separate calculation of its harmonic spectrum, by frozen waves, found no imaginary mode at its own wavevectors."]}, "run_times": {"this_property": ["Drawing of randomly displaced supercells: 1 s on 4 vCPUs (AMD EPYC).", "r²SCAN+rVV10 single point, 56 runs: from 10 s (30 atoms, 9 k-points) to 32 s (50 atoms, 12 k-points) on 16 vCPUs (AMD EPYC), summing to 15 min.", "r²SCAN DFPT permittivity and Born charges with their ground state (10 atoms, 4×4×4 k-mesh, further k-points of its own for the field's response): 11 s on 16 vCPUs (AMD EPYC).", "phono3py and FourPhonon, phonon Boltzmann transport with three-phonon scattering and randomly sampled four-phonon processes, after a fit of force constants to given forces (10 atoms, 729 three-phonon q-points): 52 s on 16 vCPUs (AMD EPYC).", "Together these used 4.3 vCPU-hours."]}}